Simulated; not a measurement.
{"formula": "Sc2NbSi2", "space_group": "P4/mbm", "property": "plasma frequency and Fermi velocity", "method": {"name": "r²SCAN", "program": "The DFT code and BoltzTraP2 26.3.1", "known_error": "In our tests on 28 metals, its plasma frequencies missed the measured ones by 13% in the median and were mostly too high, most of all in the magnets Fe and FeSn, at 1.7 and 2.6 times the measured."}, "notes": ["BoltzTraP2 interpolated the bands from 396 irreducible k-points. The sums over the Fermi surface are at 300 K, without spin–orbit coupling. The plasma frequency is Drude's, unscreened. All electrons are taken to have one mean free path λ, which isn't calculated. Correlations that make electrons heavier are left out.", "These are the figures of the magnetic order that is given, and can change much with that order."], "caution": "The crystal's structure or ground state is in some doubt; see the notes after the results.", "structure": {"cell": {"a": 6.897, "c": 3.81}, "sites": [["Sc", "4g", 0.1755, 0.6755, 0], ["Nb", "2b", 0, 0, 0.5], ["Si", "4h", 0.3747, 0.8747, 0.5]], "relaxed_in": "r²SCAN", "starting_structure": "a calculated one from the Alexandria database"}, "values": {"plasma_frequency_eV": 2.19, "rms_fermi_velocity_1e5_m_per_s": 3.03, "resistivity_times_mean_free_path_1e-16_ohm_m2": 33.2, "lowest_plasma_frequency_eV": 1.39, "highest_plasma_frequency_eV": 2.49, "resistivity_times_mean_free_path_along_best_axis_1e-16_ohm_m2": 26.3, "resistivity_times_mean_free_path_along_worst_axis_1e-16_ohm_m2": 70.0}, "ground_state": {"method": "r²SCAN", "program": "dft", "energy_above_hull_meV_per_atom": 105, "magnetic_order": "antiferromagnetic"}, "notes_on_the_results": {"notes": ["The plasma frequency is 2.49 eV in the ab plane and 1.39 along c, with a root mean square of 2.19. On their own k-mesh, these sums have 0.36 states per eV and atom at the Fermi level.", "The resistivity times λ is 26.3 × 10⁻¹⁶ Ω m² in the ab plane and 70.0 along c, with a harmonic mean of 33.2.", "The remaining notes are on the crystal's structure and ground state.", "Only some starts reach its moments, and DFT often gives such a metal moments that the real one lacks, so this one's may not be real."]}, "run_times": {"this_property": ["r²SCAN single point with band energies, 7 runs (20 atoms, 250 k-points, spin-polarised): from 45 s (bands at 30 k-points) to 2.1 min (bands at 320 k-points) on 16 vCPUs, summing to 8.5 min.", "BoltzTraP2, band interpolation and Boltzmann transport, 4 runs (20 atoms): from 3 s (24 bands, 30 irreducible k-points) to 6 s (24 bands, 396 irreducible k-points) on 4 vCPUs (AMD EPYC), summing to 16 s.", "Together these used 2.3 vCPU-hours."]}}